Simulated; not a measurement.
{"formula": "La2CoZnBi", "space_group": "P4/mmm", "property": "relaxed structure and formation energy", "method": {"name": "r²SCAN+rVV10", "program": "dft"}, "notes": ["A learned potential took the relaxation's first steps, and DFT finished it. No distortion of lower symmetry was looked for, except any that an order of spins or orbitals brings, so the crystal may be unstable against one.", "The values with spin–orbit coupling rest on a further run, with no atom moved. All the others leave it out.", "The hull is built from a list of measured and predicted phases of these elements, in the same method. Most of those were relaxed by a learned potential and then loosely by DFT, which in a few left the potential's cell as it was.", "In our tests the cohesive energies of 22 transition metals missed by 0.4 eV per atom on average, and a compound carries its elements' errors in proportion.", "Without spin–orbit coupling, which lowers free atoms of Tl, Pb, Bi and Po, the cohesive energy is too high.", "The states at the Fermi level are averaged over about 0.1 eV.", "Our list of phases has no other structure of this formula, so none was compared.", "r²SCAN puts the magnetic metals Cr, Fe and Co too low in energy beside many of their compounds, so one that has been made can seem unstable, most of all where that element is among its competing phases. In our tests, the formation energies of CoSb, Co₂P, Zr₂Co, HfCo₂, FeGe, FeSi and Cr₃Si lay about 0.1 to 0.2 eV per atom above measured ones, but those of Pt's alloys with Cr or Fe (CrPt₃, FePt, FePt₃ and Fe₃Pt) lay about as far below."], "values": {"formation_energy_eV_per_atom": -0.535, "energy_above_hull_meV_per_atom": 123, "cohesive_energy_eV_per_atom": 4.07, "band_gap_eV": 0.0, "states_at_fermi_level_per_eV_per_atom": 0.33, "unenhanced_sommerfeld_coefficient_mJ_per_K2_per_mol_of_atoms": 0.77, "density_g_per_cm3": 7.97, "volume_Å3_per_atom": 25.45, "magnetic_order": "none", "formation_energy_with_spin_orbit_eV_per_atom": -0.527, "band_gap_with_spin_orbit_eV": 0.0, "states_at_fermi_level_with_spin_orbit_per_eV_per_atom": 0.33, "dimensions_of_bonding": 3, "is_polar": false, "nearest_neighbours_Å": {"Co–Zn": 2.34, "La–Co": 2.61, "La–Bi": 3.5}, "neighbours": {"La": "2 Co at 2.61 Å (180° apart), 4 Zn at 3.50 Å, 4 Bi at 3.50 Å and 4 La at 3.69 Å", "Co": "2 Zn at 2.34 Å (180° apart) and 4 La at 2.61 Å", "Zn": "2 Co at 2.34 Å (180° apart)", "Bi": "8 La at 3.50 Å"}, "shortest_distances_of_other_pairs_Å": {"Zn–Bi": 3.69}, "lowest_mixture_of_other_formulas": [{"formula": "LaZn2", "space_group": "Imma", "share_of_atoms": 0.3, "formation_energy_eV_per_atom": -0.393, "structure_is_from": "the Materials Project"}, {"formula": "LaBi", "space_group": "Fm-3m", "share_of_atoms": 0.267, "formation_energy_eV_per_atom": -1.305, "structure_is_from": "the Materials Project"}, {"formula": "La5CoBi2", "space_group": "Pbam", "share_of_atoms": 0.267, "formation_energy_eV_per_atom": -0.718, "structure_is_from": "Alexandria"}, {"formula": "Co", "share_of_atoms": 0.167}], "energy_above_that_mixture_meV_per_atom": 123}, "structure": {"cell": {"a": 5.216, "c": 4.679}, "sites": [["La", "2e", 0, 0.5, 0.5], ["Co", "1b", 0, 0, 0.5], ["Zn", "1a", 0, 0, 0], ["Bi", "1c", 0.5, 0.5, 0]], "relaxed_in": "r²SCAN+rVV10", "before_relaxation": {"source": "a calculated one from the Alexandria database", "space_group": "P4/mmm", "cell": {"a": 5.278, "c": 4.737}, "sites": [["La", "2e", 0, 0.5, 0.5], ["Co", "1b", 0, 0, 0.5], ["Zn", "1a", 0, 0, 0], ["Bi", "1c", 0.5, 0.5, 0]]}}, "notes_on_the_results": {"notes": ["The formation energy is relative to double hcp La, ferromagnetic fcc Co (lower in r²SCAN+rVV10 than its usual form), hcp Zn and rhombohedral Bi.", "No lower state came from starting with parallel spins."], "on_the_method": {"known_error": "On compounds with a large volume per atom in our tests, it missed measured formation enthalpies by 0.06 eV per atom and volumes by 1.7% on average. Its competing phases and elements may have used any of our builds. Put on one zero, their energies agreed within 0.13 meV per atom in nine of ten, but about one magnetic run in fifty ended in another state."}}, "run_times": {"relaxation_and_ground_state": ["The learned potential PET-OMat, first guess at the structure, which DFT may not use (5 atoms): 6 s on 4 vCPUs (AMD EPYC).", "r²SCAN+rVV10 single point, 5 runs (5 atoms): from 6 s (72 k-points, spin-polarised) to 10 s (250 k-points, spin-polarised, light settings) on 4 vCPUs, summing to 41 s.", "r²SCAN+rVV10 relaxation (5 atoms, 288 k-points, 5 steps): 20 s on 4 vCPUs (Intel Xeon).", "r²SCAN+rVV10 relaxation (5 atoms, 686 k-points, 4 steps): 9 s on 16 vCPUs (Intel Xeon).", "r²SCAN+rVV10 single point with band energies (5 atoms, 360 k-points, bands at 165 k-points): 12 s on 4 vCPUs (AMD EPYC).", "r²SCAN+rVV10 single point with density of states (5 atoms, 128 k-points, 1,024-point k-mesh for the density of states): 12 s on 4 vCPUs (Intel Xeon).", "r²SCAN+rVV10+SOC single point with density of states (5 atoms, 128 k-points, 1,024-point k-mesh for the density of states): 9 s on 16 vCPUs (AMD EPYC).", "Together these used 11 vCPU-minutes."]}}